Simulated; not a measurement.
{"formula": "CdSe", "space_group": "P6_3mc", "property": "a dopant's or impurity's charge states, levels and formation energy", "of": {"defect": "Zn on Cd's site"}, "series": ["Guests on Cd's site in CdSe (P6_3mc)", "Zn on Cd's site in different crystals"], "results": {"r²SCAN+rVV10": {"method": {"name": "r²SCAN+rVV10 supercell at one k-point, searched from several starting structures in PBEsol, corrected for its size, and set against HSE06's band edges, with the energies of the states that are stable or nearly so from a larger supercell of 96 atoms at four k-points", "program": "VASP 6.6.1 for the supercells and the alignment of the band edges, and our DFT code for the host's permittivities, gap in HSE06 and competing phases, with our own scripts for the search, the relaxations and the size correction", "known_error": "As it's run here, against 16 measured levels of s and p elements on a site (12 in Si or Ge), this method was 0.09 eV off on average, or 7% of the gap (34% at worst), where guessing mid-gap is 31% off. That passed our mark. It gave no value for 2 more. The tests of the method as it's run here weren't blind: the calculation, and our rules for which values count, were refined after results on those cases had been seen, though nothing was fitted to them. Formation energies were checked only for 8 interstitial 3d metals in Si, and were 0.43 eV (16%) from measured ones on average, and mostly too low.", "formation_energies": "They are VASP's, all raised by 0.03 eV, which is our DFT code's difference from it on single points at a charge of 0, each with its own elements. That is because VASP's PAW files here are lighter."}, "values": {"host_band_gap_in_HSE06_eV": 1.58, "stable_charges": [0], "transition_levels": [], "formation_energy_with_fermi_level_at_valence_band_top_eV": {"+2": 1.02, "0": 0.1}, "formation_energy_with_fermi_level_in_mid_gap_eV": 0.1, "growth_for_these_energies": {"favours_the_defect": "most", "chemical_potentials_from_elements_at_0_K_eV": {"Zn": -0.2, "Cd": 0.0}, "in_equilibrium_with": ["solid ZnSe from the Materials Project"]}}, "bader_charges": {"method": "Bader's partition of r²SCAN+rVV10's density in our DFT code, on VASP's structures and spins, in units of e. They are usually much smaller than formal charges.", "by_the_cell's_charge": {"0": {"guest": 0.85, "atom_that_it_replaces": 0.82, "nearest_neighbours": [{"element": "Se", "count": 4, "mean_charge": -0.83, "in_the_perfect_crystal": -0.82}]}}}, "second_code": {"method": "Our DFT code repeated the stable states in r²SCAN+rVV10 as single points on VASP's structures and spins, with its own PAW files and its own energies of the elements. It then searched each for a lower electronic state, with the spin free and the atoms held. The structures, the band edges, any change in a larger supercell and any hydrogen-like estimate are taken from the first calculation, so those aren't checked.", "formation_energy_from_the_elements_in_mid_gap": {"VASP_eV": -0.14, "dft_eV": -0.1, "difference_as_percent": 23.9}, "search_by_charge": {"0": "It found no state more than 0.05 eV lower."}}}, "HSE06": {"method": {"name": "HSE06 supercell at one k-point, with the atoms relaxed from where r²SCAN+rVV10 left them after a search in PBEsol, and corrected for its size, with r²SCAN+rVV10's changes of energy in a larger supercell of 96 atoms at four k-points", "program": "Our DFT code, after the semilocal runs in VASP 6.6.1, with our own scripts for the search, the relaxations and the size correction", "known_error": "As it's run here, against 18 measured levels of s and p elements on a site (13 in Si or Ge), this method was 0.08 eV off on average, or 9% of the gap (36% at worst), and mostly too high, where guessing mid-gap is 32% off. That passed our mark. The tests of the method as it's run here weren't blind: the calculation, and our rules for which values count, were refined after results on those cases had been seen, though nothing was fitted to them."}, "values": {"host_band_gap_eV": 1.58, "stable_charges": [0], "transition_levels": []}}, "DD-RSH-CAM": {"method": {"name": "DD-RSH-CAM supercell at one k-point, with the atoms relaxed from where r²SCAN+rVV10 left them after a search in PBEsol, and corrected for its size, with r²SCAN+rVV10's changes of energy in a larger supercell of 96 atoms at four k-points", "program": "Our DFT code, after the semilocal runs in VASP 6.6.1, with our own scripts for the search, the relaxations and the size correction", "known_error": "As it's run here, against 16 measured levels of s and p elements on a site (13 in Si or Ge), this method was 0.10 eV off on average, or 10% of the gap (42% at worst), and mostly too high, where guessing mid-gap is 31% off. That passed our mark. It gave no value for 2 more. The tests of the method as it's run here weren't blind: the calculation, and our rules for which values count, were refined after results on those cases had been seen, though nothing was fitted to them."}, "values": {"host_band_gap_eV": 2.1, "stable_charges": [0], "transition_levels": []}}}, "agreement": "The functionals r²SCAN+rVV10, HSE06 and DD-RSH-CAM agree that this defect stays neutral, with no donor or acceptor level. These results aren't independent: the hybrids start from r²SCAN+rVV10's structures and spins, or from each other's, and try no other charge, and r²SCAN+rVV10 takes HSE06's band edges.", "formation_energy_from_the_elements_in_mid_gap": {"about": "The guest comes from its element at 0 K, and any atom that it replaces returns to its own, so no compound limits their chemical potentials. The Fermi level is in the middle of HSE06's gap, and each method has its own lowest charge there. The elements have r²SCAN's structures and magnetic orders in each method, but for weak moments and moves worth under 0.05 eV, and any change that r²SCAN found in a larger supercell is added in each. Unless it's noted otherwise, the r²SCAN and rev-vdW-DF2 values are VASP's, shifted by our DFT code's difference from it on single points in r²SCAN. The HSE06 value comes from the same code and supercells as its levels, with no dispersion forces. The rev-vdW-DF2 value comes from single points in VASP on r²SCAN's structures and spins, at each charge within 0.5 eV of the lowest in r²SCAN. HSE06's and rev-vdW-DF2's formation energies haven't been checked against measurements.", "r²SCAN+rVV10": {"program": "VASP, shifted towards our DFT code", "charge": 0, "energy_eV": -0.1}, "HSE06": {"program": "our DFT code", "charge": 0, "energy_eV": -0.23, "by_charge_with_fermi_level_at_valence_band_top_eV": {"0": -0.23}}, "rev-vdW-DF2": {"program": "VASP, shifted towards our DFT code", "charge": 0, "energy_eV": -0.24}, "agreement": {"on_the_sign": "too near zero to tell", "spread_eV": 0.14, "spread_as_percent_of_the_mean_size": 74}}, "explaining_quantities": {"about": "These are for the first supercell, and the charges that came out stable, except those whose energy is only an estimate. Each functional relaxes from the last one's structure, and stops once it's predicted to gain under 8 meV more (16 in r²SCAN, after its first step), so distances may be a few hundredths of an Å off its own minimum, or still the last one's. One k-point can split bonds that should be equal, by as much as 6% for a soft centre in a narrow gap, and so a splitting of that size doesn't show a real distortion. A guest's move off its site may be false too. Orbitals are Kohn–Sham ones at the supercell's one k-point, which misses the band edges, and count from that functional's own valence-band top with no correction for the cell's charge, so they aren't transition levels. The nearest atoms needn't all be bonded.", "host_band_edges_on_r²SCAN+rVV10's_structure_with_the_mean_potentials_aligned": {"r²SCAN+rVV10": {"valence_band_top_eV": 0.0, "conduction_band_bottom_eV": 1.07}, "HSE06": {"valence_band_top_eV": -0.29, "conduction_band_bottom_eV": 1.3}}, "host_static_permittivity_in_r²SCAN_principal_values": [9.4, 9.4, 9.9], "r²SCAN+rVV10": {"moments_and_shares": "within VASP's atomic spheres", "nearest_atoms_of_the_replaced_atom_Å": {"Se": [2.64, 2.64, 2.64, 2.65]}, "by_charge": {"0": {"no_atom_moved_in_this_functional": true, "nearest_atoms_Å": {"Se": [2.48, 2.48, 2.48, 2.49]}, "guest_off_its_site_Å": 0.01, "largest_move_of_a_host_atom_Å": 0.17, "the_cell's_moment_μB": 0, "highest_filled_orbital": {"eV": -0.18, "percent_on_the_guest": 1}, "lowest_empty_orbital": {"eV": 2.13, "percent_on_the_guest": 2}}}}, "HSE06": {"moments_and_shares": "Hirshfeld's and Voronoi's, in our DFT code", "nearest_atoms_of_the_replaced_atom_Å": {"Se": [2.64, 2.64, 2.64, 2.65]}, "by_charge": {"0": {"no_atom_moved_in_this_functional": true, "nearest_atoms_Å": {"Se": [2.48, 2.48, 2.48, 2.49]}, "guest_off_its_site_Å": 0.01, "largest_move_of_a_host_atom_Å": 0.17, "the_cell's_moment_μB": 0, "highest_filled_orbital": {"eV": -0.2, "percent_on_the_guest": 1}, "lowest_empty_orbital": {"eV": 2.65, "percent_on_the_guest": 2}}}}, "DD-RSH-CAM": {"moments_and_shares": "Hirshfeld's and Voronoi's, in our DFT code", "nearest_atoms_of_the_replaced_atom_Å": {"Se": [2.64, 2.64, 2.64, 2.65]}, "by_charge": {"0": {"nearest_atoms_Å": {"Se": [2.5, 2.5, 2.5, 2.5]}, "guest_off_its_site_Å": 0.01, "largest_move_of_a_host_atom_Å": 0.15, "the_cell's_moment_μB": 0, "highest_filled_orbital": {"eV": -0.21, "percent_on_the_guest": 1}, "lowest_empty_orbital": {"eV": 3.19, "percent_on_the_guest": 2}}}}}, "structure": {"host": {"relaxed_in": "r²SCAN+rVV10", "relaxed_by": "our DFT code", "cell": {"a": 4.316, "c": 7.043}, "sites": [["Cd", "2b", "1/3", "2/3", 0], ["Se", "2b", "1/3", "2/3", 0.3757]], "starting_structure": "a measured one from the Crystallography Open Database"}, "defect_in_r²SCAN+rVV10": {"supercell_vectors_Å": [[8.633, 0.0, -7.043], [-4.316, 7.476, -7.043], [4.316, 7.476, 7.043]], "the_16_nearest_atoms_from_the_guest_by_charge_Å": {"0": [["Se", -2.02, -1.17, -0.83], ["Se", 0.0, 2.34, -0.83], ["Se", 2.02, -1.18, -0.83], ["Se", 0.01, 0.0, 2.49], ["Cd", -2.13, -1.23, 3.48], ["Cd", 2.13, 3.7, 0.0], ["Cd", 2.14, -1.24, 3.48], ["Cd", -2.13, -1.23, -3.49], ["Cd", -4.27, -0.01, 0.0], ["Cd", 0.0, 2.46, 3.49], ["Cd", 2.14, -1.24, -3.48], ["Cd", 0.0, 2.47, -3.49], ["Cd", 4.27, -0.01, -0.03], ["Cd", -2.15, 3.7, -0.02], ["Cd", 2.13, -3.71, 0.0], ["Cd", -2.14, -3.71, -0.02]]}}}, "notes": {"on all the methods": ["Charges from +2 to −2 were calculated, in a supercell of 48 atoms whose images lie 11.1 Å apart. There, at one mean-value k-point, away from Γ, VASP relaxed 25 defect structures with PBEsol, and then, with r²SCAN+rVV10, the best at each charge that the defect held. A relaxation stops, often at its first step in the second functional, once it is predicted to gain under 4 meV more in the first or 8 meV in the second (16 after its first step), and that gain is counted. One that runs out of steps may have up to 50 meV left. The size correction (after Kumagai and Oba) uses a static permittivity of 9.4 to 10.0 by axis. Of the structures in PBEsol, 4 began from random distortions, at a charge of 0. Where PBEsol left other forms near the best there, the lowest few were relaxed in r²SCAN+rVV10 too. Last, one in PBEsol began from the best structure of a nearby charge. That stage found no clearly lower state that is counted.", "An electron that might trap itself beside it wasn't sought.", "Only the nearest neighbours are listed, so longer bonds may be left out.", "Every value leaves out spin–orbit coupling, which in r²SCAN+rVV10 narrows the host's gap by 0.12 eV (11%).", "The host was relaxed with its symmetry kept. On a coarser k-mesh that both codes took, VASP's gap with the supercell's PAW files differs from our DFT code's in HSE06 by −0.005 eV (−0.3%), and in DD-RSH-CAM by +0.011 eV (+0.5%).", "DD-RSH-CAM's share of exact exchange comes from the electronic permittivity in r²SCAN, and wasn't made self-consistent. Fitted to the screening in the random-phase approximation on r²SCAN's bands, its inverse range is 1.19 Å⁻¹.", "The search can still miss a lower structure. In 91 settled defects of a random sample, twelve further random starting structures at each charge that they held lowered the least energy at some Fermi level by over 0.1 eV in 11, in r²SCAN's first supercell. The median of those falls was 0.4 eV (17% of the gap), and the largest 1.9 eV. Counting unstable charges too, 27 of 424 states fell by over 0.1 eV. This record's values include no such further random structures.", "To scale any error here, 0.1 eV is 6.3% of this crystal's gap in HSE06. The tests and other runs of ours that the methods' notes cite mostly used earlier builds of the programs."], "on r²SCAN+rVV10": ["Aligned by the mean electrostatic potential, HSE06's valence-band top lies 0.29 eV below r²SCAN+rVV10's, and its conduction-band bottom 0.22 eV above r²SCAN+rVV10's, whose gap is 1.07 eV with the supercell's settings. Unless it is said below, a deep level stays put while those edges move, so its depth changes by that edge's shift.", "With r²SCAN+rVV10, VASP also relaxed the states that are stable or nearly so in a larger supercell, of 96 atoms whose images lie 14.1 Å apart, and corrected them likewise. That changed their energies by −0.01 eV at 0. In that cell they and the perfect crystal were last relaxed with four k-points in place of one, which by itself changed their energies by up to 0.01 eV. The results include those changes, while the structures are the first cell's. Any other charge takes the change of the nearest one that was repeated. Counting from the valence-band top, the first cell alone gave no level in the gap.", "The defect is neutral at every Fermi level, with no level in the gap. No positive state was found to be stable in the gap (though the crossing (+2/0) lies only 0.46 eV inside the valence band).", "At a charge of 0, it has 4 Se at 2.48 Å, where Cd had 4 Se at 2.64 Å.", "The chemical potentials rest on energies at 0 K in r²SCAN+rVV10, by our DFT code, of the elements, the host and any competing phases, each relaxed within its symmetry and searched for lower magnetic states in small cells. Those phases were picked from lists of known and predicted crystals by earlier calculations and learned potentials' estimates, so one may have been missed. Unmeasured cells that seem to be only the host with a little of the guest weren't counted.", "The formation energy depends only on the difference between the two chemical potentials, and other pairs may give the same."], "on HSE06": ["Our DFT code then relaxed the perfect cell and two of the defect's structures in HSE06, on the same lattice but without dispersion forces. The perfect cell's atoms hardly moved. The valence-band top and the gap of 1.58 eV are HSE06's by our DFT code for the crystal's own cell, whose atoms were relaxed likewise, but on a k-mesh and with its symmetry kept. That hardly changed the gap.", "At each structure's end our DFT code searched for a lower electronic state, with the net spin free. The atoms were held in that search, so it can miss a state that is lower only once they have moved. For the states that count it found none more than 0.03 eV lower.", "With r²SCAN+rVV10, VASP also relaxed the states that are stable or nearly so in a larger supercell, of 96 atoms whose images lie 14.1 Å apart, and corrected them likewise. That changed their energies by −0.01 eV at 0. In that cell they and the perfect crystal were last relaxed with four k-points in place of one, which by itself changed their energies by up to 0.01 eV. HSE06 wasn't run in that cell, and its energies at those charges are given the same changes. Any other charge takes the change of the nearest one that was repeated.", "The defect is neutral at every Fermi level, with no level found in the gap. No positive state was found to be stable in the gap (though the crossing (+2/0) lies only 0.31 eV inside the valence band). No negative state was found to be stable in the gap.", "Counting from the valence-band top, the study from r²SCAN+rVV10's energies, in the same gap, has no level in the gap.", "At a charge of 0, it has 4 Se at 2.48 Å, where Cd had 4 Se at 2.64 Å.", "At a charge of +2 it can rearrange, but the best such structure that was found misses being stable by 0.63 eV where it comes nearest: it has 4 Se at 2.37 to 2.56 Å, where Cd had 4 Se at 2.64 Å, and lies 0.5 Å off the site, and 2 Se atoms have moved 1.0 Å off their sites, and two Se have formed a bond of 2.40 Å.", "The defect's own relaxation in HSE06 gained 0.01 eV at +2 and 0.00 eV at 0."], "on DD-RSH-CAM": ["Our DFT code then relaxed the perfect cell and two of the defect's structures in DD-RSH-CAM, on the same lattice but without dispersion forces. The perfect cell's atoms hardly moved. The valence-band top and the gap of 2.10 eV are DD-RSH-CAM's by our DFT code for the crystal's own cell, whose atoms were relaxed likewise, but on a k-mesh and with its symmetry kept. That hardly changed the gap. DD-RSH-CAM's share of exact exchange falls from 100% at short range to 16% at long range, which is the inverse of the crystal's electronic permittivity, and is half way between at 0.4 Å.", "At each structure's end our DFT code searched for a lower electronic state, with the net spin free. The atoms were held in that search, so it can miss a state that is lower only once they have moved. For the states that count it found none more than 0.03 eV lower.", "With r²SCAN+rVV10, VASP also relaxed the states that are stable or nearly so in a larger supercell, of 96 atoms whose images lie 14.1 Å apart, and corrected them likewise. That changed their energies by −0.01 eV at 0. In that cell they and the perfect crystal were last relaxed with four k-points in place of one, which by itself changed their energies by up to 0.01 eV. DD-RSH-CAM wasn't run in that cell, and its energies at those charges are given the same changes. Any other charge takes the change of the nearest one that was repeated.", "The defect is neutral at every Fermi level, with no level found in the gap. No positive state was found to be stable in the gap (though the crossing (+2/0) lies only 0.10 eV inside the valence band). No negative state was found to be stable in the gap.", "Counting from the valence-band top, the study from r²SCAN+rVV10's energies, in HSE06's gap of 1.6 eV, has no level in the gap.", "At a charge of 0, it has 4 Se at 2.50 Å, where Cd had 4 Se at 2.64 Å.", "At a charge of +2 it can rearrange, but the best such structure that was found misses being stable by 0.20 eV where it comes nearest: it has 4 Se at 2.38 to 2.57 Å, where Cd had 4 Se at 2.64 Å, and lies 0.5 Å off the site, and 2 Se atoms have moved 1.0 Å off their sites, and two Se have formed a bond of 2.38 Å.", "The defect's own relaxation in DD-RSH-CAM gained 0.02 eV at +2 and 0.01 eV at 0."]}, "run_times": ["HSE06 single point, with a search for lower states, in our DFT code (48 atoms): 189 s on 8 vCPUs (AMD EPYC).", "HSE06 relaxation, with a search for lower states, in our DFT code, 3 runs (48 atoms): 92 to 280 s each on 8 vCPUs (AMD EPYC).", "HSE06 band edges of the host in our DFT code (4 atoms): 6 s on 16 vCPUs (AMD EPYC).", "HSE06 relaxation of the host's own cell in our DFT code (4 atoms): 55 s on 8 vCPUs (Intel Xeon).", "DD-RSH-CAM single point, with a search for lower states, in our DFT code (48 atoms): 236 s on 8 vCPUs (AMD EPYC).", "DD-RSH-CAM relaxation, with a search for lower states, in our DFT code, 3 runs (48 atoms): 107 to 493 s each on 8 vCPUs (AMD EPYC, Intel Xeon).", "DD-RSH-CAM band edges of the host in our DFT code (4 atoms): 9 s on 16 vCPUs (AMD EPYC).", "DD-RSH-CAM relaxation of the host's own cell in our DFT code (4 atoms): 51 s on 8 vCPUs (Intel Xeon).", "HSE06 single point of a reference in our DFT code, 2 runs (2 atoms): 15 to 17 s each on 8 vCPUs (AMD EPYC).", "r²SCAN+rVV10 single point, with a search for lower states, in our DFT code, 2 runs (48 atoms): 43 to 45 s each on 8 vCPUs (AMD EPYC).", "r²SCAN+rVV10 single point of a reference in our DFT code, 2 runs (2 atoms): 4 s each on 8 vCPUs (AMD EPYC)."]}